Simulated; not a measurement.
{"material": "amorphous Zr₄₅Ti₂₇Ta₂₁Lu₇ oxide", "nominal_atomic_percent": {"Lu": 2.28, "O": 67.43, "Ta": 6.84, "Ti": 8.79, "Zr": 14.66}, "how_its_cells_were_made": "The learned potential PET-MAD-S 1.6 cooled 6 melts of about 102 atoms (starting temperature 3600 to 4000 K) at 78 to 89 K/ps, with its pressure corrected to DFT's, to 45% of their starting temperature, and then to 300 K in a few ps. VASP, in r²SCAN+rVV10 without spin, then relaxed each glass's atoms and volume at 0 K. Springs kept the hot anions from pairing. So fast a quench leaves more disorder than a real glass has, and the composition may really crystallise or unmix.", "cell": "Number 6 of 6. One cell's values scatter about the glass's.", "atoms_in_the_cell": {"Lu": 3, "O": 70, "Ta": 7, "Ti": 9, "Zr": 15}, "structure": {"method": "A learned potential's quench, last relaxed in r²SCAN+rVV10 by our DFT code.", "cubic_cell_side_angstrom": 10.865, "positions_angstrom": {"Lu": [[2.69, 3.69, 9.96], [9.71, 10.48, 2.82], [2.03, 1.61, 6.76]], "O": [[8.28, 4.35, 9.86], [0.88, 9.33, 3.01], [8.98, 2.77, 1.35], [3.08, 1.52, 3.57], [7.2, 2.53, 8.26], [6.15, 1.97, 5.67], [6.48, 5.0, 5.52], [4.57, 4.07, 3.77], [6.48, 5.98, 8.93], [10.03, 8.07, 5.36], [4.78, 6.23, 1.76], [1.62, 4.01, 2.84], [5.77, 10.4, 5.39], [0.42, 6.33, 3.46], [3.37, 0.01, 5.81], [3.95, 9.73, 3.16], [8.53, 2.65, 5.76], [8.52, 1.44, 3.66], [0.01, 4.63, 9.27], [1.07, 9.53, 9.76], [7.19, 3.67, 3.24], [6.01, 7.5, 4.6], [3.84, 2.66, 6.35], [2.9, 7.33, 3.86], [10.0, 3.96, 4.17], [2.2, 5.77, 10.62], [2.59, 4.83, 5.34], [3.33, 9.85, 8.47], [0.69, 6.05, 6.04], [5.94, 8.0, 10.54], [4.59, 2.45, 9.39], [9.51, 7.07, 9.26], [3.44, 3.05, 1.12], [3.6, 6.9, 8.56], [9.06, 4.92, 6.8], [9.78, 10.74, 9.06], [8.3, 8.91, 10.59], [7.82, 0.22, 1.35], [0.79, 2.7, 0.32], [1.09, 10.55, 7.21], [3.18, 8.28, 0.71], [9.86, 2.26, 9.52], [5.5, 8.44, 7.31], [10.48, 1.77, 7.01], [2.18, 8.17, 6.38], [5.25, 0.47, 8.01], [8.51, 6.08, 3.91], [1.07, 2.82, 5.26], [10.59, 10.54, 0.76], [5.85, 1.17, 3.08], [7.99, 6.17, 1.12], [2.31, 0.39, 0.54], [7.95, 9.99, 4.22], [0.06, 7.81, 0.44], [5.41, 4.16, 7.58], [4.24, 6.12, 6.2], [9.12, 8.37, 2.71], [6.34, 3.04, 0.81], [10.55, 5.27, 0.81], [1.05, 7.02, 8.38], [10.27, 0.1, 5.14], [2.4, 4.45, 7.97], [7.92, 7.33, 6.56], [2.11, 1.6, 9.0], [10.29, 8.85, 7.8], [0.16, 1.48, 3.08], [4.66, 4.84, 10.52], [6.28, 8.83, 2.23], [8.18, 0.04, 6.78], [5.3, 10.74, 0.1]], "Ta": [[10.27, 2.03, 4.83], [7.35, 1.96, 2.12], [6.67, 9.61, 0.66], [4.39, 0.33, 4.12], [8.05, 4.39, 4.73], [2.46, 6.05, 7.09], [9.86, 3.68, 10.86]], "Ti": [[9.99, 10.62, 7.08], [0.54, 6.18, 10.09], [4.68, 9.96, 6.95], [4.4, 4.28, 5.52], [10.03, 8.99, 9.77], [5.49, 2.26, 7.3], [1.7, 9.02, 7.96], [1.0, 4.66, 4.35], [7.44, 0.59, 5.23]], "Zr": [[1.54, 9.31, 1.08], [9.92, 6.85, 7.04], [0.44, 0.86, 10.1], [9.07, 3.16, 7.81], [7.72, 6.86, 10.23], [6.05, 6.54, 6.99], [6.21, 3.92, 9.52], [4.11, 6.87, 10.47], [1.15, 7.95, 4.51], [4.67, 7.72, 3.15], [1.86, 2.16, 2.13], [3.87, 0.57, 9.75], [4.9, 4.2, 1.81], [9.69, 6.59, 2.19], [7.99, 8.04, 4.57]]}}, "density": {"method": "The volume that VASP's r²SCAN+rVV10 gave after the learned potential's quench.", "known_error": "It was 4% from the measured density (root mean square) in 45 oxide glasses and dense films.", "g_per_cm3": 6.1}, "thermal_conductivity": {"method": "Calculated by the harmonic theory of Allen and Feldman, in r²SCAN+rVV10 without spin, by our plane-wave PAW DFT code. That relaxed the cell's atoms again at its volume, to 0.003 eV/Å, and found its force constants by perturbation theory, at 500 eV and Γ. They were interpolated to 4×4×4 wavevectors, with the long-ranged forces of the Born charges. A mode's diffusivity sums its couplings to the others by the heat flux, and we gave that sum's delta function a Gaussian's standard deviation of 1.1 meV, which is four spacings of the lower half of the modes. The modes have Bose–Einstein statistics, and the structure is frozen at every temperature. Anharmonicity, the long free paths of sound waves, any electrons' heat and a film's interfaces are left out.", "known_error": "It usually reads low, and it failed its check on films. For about 55 bulk oxide glasses at room temperature, it gave a median 0.8 of the measured value, and 0.65 to 1.1 for eight in ten. About a quarter of those were measured as diffusivities, which we multiplied by our own heat capacities. For 19 oxide and nitride films the median was 0.8 too, but that range was 0.5 to 1.6, and it predicted the changes between one laboratory's films no better than assuming none. In–Zn and In–Ga–Zn oxides read 0.45 to 0.75, and no oxide of Hf or Zr could be checked. Other temperatures are nearly unchecked, and the cold values can be much lower still, as Si₃N₄'s was at 100 K.", "cautions": ["Some of these results are doubtful; see the notes after them."], "at_300_k_w_per_m_k": 0.95, "along_x_y_and_z_at_300_k_w_per_m_k": [1.0, 0.966, 0.883], "by_temperature_w_per_m_k": {"100 K": 0.451, "150 K": 0.639, "200 K": 0.778, "250 K": 0.878, "300 K": 0.95, "400 K": 1.04, "500 K": 1.09, "600 K": 1.13}, "notes_on_the_results": {"cautions": ["In this cell, some interpolated modes away from Γ are imaginary, and are left out."]}}, "dielectric_response": {"method": "Perturbation theory in r²SCAN+rVV10 by our DFT code, on a shifted 2×2×2 mesh, with the ions' part from the harmonic modes at Γ. One soft mode can dominate that part in a cell.", "known_error": "These weren't themselves checked against measurements. In 356 oxide cells both constants were a median 2% above those of a method in VASP, whose static constant erred by about 25% against measured oxides. That one was 1.6 to 1.8 times too high for five of nine films with much La or Zr, and only 0.4 to 0.6 of the four highest measured constants, those of Nb₂O₅, SrTa₂O₆, LaLuO₃ and a bismuth borate.", "electronic_dielectric_constant": 4.84, "static_dielectric_constant": 30.3, "mean_born_charges_e": {"Lu": 4.06, "O": -2.6, "Ta": 6.19, "Ti": 4.99, "Zr": 5.43}}, "run_times": ["r²SCAN+rVV10 relaxation, perturbation theory with a field and Allen–Feldman sums in our DFT code (104 atoms): 690 s on 16 vCPUs (AMD EPYC)."]}